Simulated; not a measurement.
{"formula": "Hf2VAl3", "space_group": "R-3m", "property": "relaxed structure and formation energy", "method": {"name": "r²SCAN", "program": "dft", "known_error": "On magnetic metals in our tests, it missed measured formation enthalpies by 0.08 eV per atom and volumes by 2% on average. Its competing phases and elements may have used any of our builds. Put on one zero, their energies agreed within 0.13 meV per atom in nine of ten, but about one magnetic run in fifty ended in another state."}, "notes": ["A learned potential took the relaxation's first steps, and DFT finished it. No distortion of lower symmetry was looked for, except any that an order of spins or orbitals brings, so the crystal may be unstable against one.", "The values with spin–orbit coupling rest on a further run, with no atom moved and the spins started along c. All the others leave it out.", "The hull is built from a list of measured and predicted phases of these elements, in the same method. Most of those were relaxed by a learned potential and then loosely by DFT, which in a few left the potential's cell as it was.", "In our tests the cohesive energies of 22 transition metals missed by 0.4 eV per atom on average, and a compound carries its elements' errors in proportion.", "The states at the Fermi level are averaged over about 0.1 eV.", "The formation energy is relative to hcp Hf, bcc V and fcc Al.", "Our list of phases has no other structure of this formula, so none was compared.", "r²SCAN can give a metal moments that are too large, or that the real one lacks, and can choose the wrong order."], "values": {"formation_energy_eV_per_atom": -0.486, "energy_above_hull_meV_per_atom": 0, "cohesive_energy_eV_per_atom": 5.18, "band_gap_eV": 0.0, "states_at_fermi_level_per_eV_per_atom": 0.26, "unenhanced_sommerfeld_coefficient_mJ_per_K2_per_mol_of_atoms": 0.61, "density_g_per_cm3": 7.8, "volume_Å3_per_atom": 17.34, "magnetic_order": "antiferromagnetic", "kind_of_order_is_decided_in_this_method": true, "net_moment_μB_per_formula_unit": 0.0, "formation_energy_with_spin_orbit_eV_per_atom": -0.487, "band_gap_with_spin_orbit_eV": 0.0, "states_at_fermi_level_with_spin_orbit_per_eV_per_atom": 0.28, "dimensions_of_bonding": 3, "is_polar": false, "nearest_neighbours_Å": {"Al–Al": 2.64, "V–Al": 2.64, "Hf–Al": 3.07}, "neighbours": {"Hf": "9 Al (3 at 3.07 and 6 at 3.11 Å), 3 V at 3.09 Å and 4 Hf (3 at 3.21 and 1 at 3.31 Å)", "V": "6 Al at 2.64 Å and 6 Hf at 3.09 Å [icosahedron]", "Al": "4 Al at 2.64 Å, 2 V at 2.64 Å and 6 Hf (2 at 3.07 and 4 at 3.11 Å) [icosahedron]"}, "lowest_mixture_of_other_formulas": [{"formula": "Hf6Al7", "space_group": "R-3m", "share_of_atoms": 0.578, "formation_energy_eV_per_atom": -0.489, "structure_is_from": "Alexandria"}, {"formula": "V3Al", "space_group": "Fm-3m", "share_of_atoms": 0.222, "formation_energy_eV_per_atom": -0.278, "structure_is_from": "our own calculations"}, {"formula": "HfAl2", "space_group": "P6_3/mmc", "share_of_atoms": 0.2, "formation_energy_eV_per_atom": -0.512, "structure_is_from": "the Materials Project"}], "energy_above_that_mixture_meV_per_atom": -39}, "structure": {"cell": {"a": 5.273, "c": 12.962}, "sites": [["Hf", "6c", 0, 0, 0.3723], ["V", "3a", 0, 0, 0], ["Al", "9d", 0.5, 0, 0.5]], "relaxed_in": "r²SCAN", "before_relaxation": {"source": "a calculated one, made by putting other elements into a structure from the Materials Project or the Crystallography Open Database and relaxing it with the learned potential PET-OMat", "space_group": "R-3m", "cell": {"a": 5.278, "c": 12.914}, "sites": [["Hf", "6c", 0, 0, 0.3718], ["V", "3a", 0, 0, 0], ["Al", "9d", 0.5, 0, 0.5]]}}, "notes_on_the_results": {"notes": ["The relaxed crystal is itself among the listed phases, one from Alexandria.", "It has no gap, as the valence and conduction bands overlap, by at least 0.56 eV.", "With spin–orbit coupling it has no gap, as the valence and conduction bands overlap by at least 0.50 eV. Without it there is none, as they overlap by at least 0.56 eV. The two overlaps come from different k-points, so a change in them needn't all be the coupling's."]}, "run_times": {"relaxation_and_ground_state": ["The learned potential PET-OMat, first guess at the structure, which DFT may not use (6 atoms): 6 s on 4 vCPUs (AMD EPYC).", "r²SCAN single point, 8 runs: from 7 s (6 atoms, 432 k-points, light settings) to 27 s (6 atoms, 1,024 k-points, spin-polarised) on 4 vCPUs (AMD EPYC), summing to 2.2 min.", "r²SCAN single point, 3 runs (12 atoms, spin-polarised): from 11 s (500 k-points) to 14 s (216 k-points, light settings) on 16 vCPUs (AMD EPYC), summing to 37 s.", "r²SCAN relaxation, 3 runs (spin-polarised, 5 steps): from 10 s to 15 s (both of those: 6 atoms, 7×7×7 k-mesh) on 16 vCPUs (AMD EPYC), summing to 36 s.", "r²SCAN single point with band energies, 3 runs (12 atoms, 500 k-points, spin-polarised): from 13 s (bands at 11 k-points) to 33 s (bands at 397 k-points) on 16 vCPUs (AMD EPYC), summing to 70 s.", "r²SCAN single point with density of states (12 atoms, 108 k-points, 864-point k-mesh for the density of states, spin-polarised): 13 s on 16 vCPUs (AMD EPYC).", "r²SCAN+SOC single point with density of states (12 atoms, 108 k-points, 864-point k-mesh for the density of states): 37 s on 16 vCPUs (AMD EPYC).", "r²SCAN+SOC single point with band energies (12 atoms, 108 k-points, bands at 10 k-points): 19 s on 16 vCPUs (AMD EPYC).", "Together these used 66 vCPU-minutes."]}}